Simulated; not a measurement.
{"material": "amorphous SiO₂/largely crystalline HfO₂ with an oxide layer of 50% Al and 50% Ti, at 3.6×10¹⁴ cations/cm²", "family": "thinner and thicker dipole layers between amorphous silica and largely crystalline hafnia", "design": {"dopant": "Al", "codopant": "Ti", "share": 50, "cations": 4}, "added_cations_1e14_per_cm2": {"Al": 1.81, "Ti": 1.81}, "method": "Learned potentials made this structure. NEP89 quenched the two films, and PET-MAD relaxed them, and then, with every mass set to 25 u, melted the middle of the stack at 5000 K, held it at 3200 K for 4.5 ps, cooled it to 1400 K in 9 ps and then to 100 K, and relaxed it. r²SCAN at 500 eV (PAW, Γ point, dipole correction) then relaxed it for up to 12 steps, towards 0.12 eV/Å. Atoms tagged 0 stayed where the potentials put them, and those tagged 2 moved as one body. The undoped stacks' and crystalline oxides' values were calculated beforehand in the DFT code, with the same PAW files. A threshold shift is the vacuum step of a blank, which is the same stack with a layer of HfO₂, less this stack's. The blank's layer has as many cations as this one. What HSE06 adds to the blank is taken from a blank with eight. No cell was tested for whether bonds still join the silica to the hafnia.", "check_against_measurements": "At this dose the method failed its check. With La, Al and Y, mean shifts from the blank were 0.165 V off, where predicting no shift gives 0.166, though the three came out in the measured order. From the stack with no layer, which wasn't the check's zero, they were 0.05 V off. The measured values were interpolated or scaled from other doses, and the other elements and quantities are unchecked at this one. Measured with Al alone, in other stacks: +40 mV for each 10¹⁴/cm² (Suarez-Segovia et al., IEEE Electron Device Letters), and +0.12 V for 0.56 nm of its oxide (Zheng et al., IEEE Transactions on Electron Devices, 2022). Measured with Ti alone, in other stacks: about +0.25 V for 1 nm of its oxide (Maeng et al., Applied Physics Letters 96, 082905, 2010).", "limits": "There is no silicon channel, gate metal or fixed charge, and the layer was put at the interface by hand. The potentials have no explicit long-range electrostatics. PET-MAD's energies favour large dipoles more than r²SCAN's do, so it probably exaggerates differences between layers. The slab's free faces can set its gap. The melt's height is fixed by an assumed volume for each oxide, which the added thickness mostly repeats.", "note": "This is one small glass. Its step scatters from glass to glass by 0.6 to 1.2 V, depending on the layer, so only the mean of many is a prediction. A state's shares are as the DFT code divides it among the atoms, and another division would give other shares.", "zero_of_the_shifts": "The blank only adds HfO₂ to HfO₂, which should shift nothing, yet its vacuum step lies 0.21 ± 0.05 V from that of the stack with no layer, for an unknown cause. So the zero of these shifts is unsure by about that much, and those from the blank were mostly more negative than the measured ones.", "threshold_shift_of_all_cells_V": {"mean": 0.027, "standard_error": 0.071, "cells": 127, "mean_from_the_stack_with_no_layer": 0.244}, "r2SCAN": {"vacuum_step_hafnia_less_silica_eV": -1.429, "slab_gap_eV": 3.7, "highest_filled_state_shares": {"O": 0.95, "Si": 0.0, "Hf": 0.04, "Al": 0.0, "Ti": 0.0}, "lowest_empty_state_shares": {"O": 0.18, "Si": 0.0, "Hf": 0.04, "Al": 0.0, "Ti": 0.78}, "threshold_shift_V": -0.491, "largest_force_left_eV_per_angstrom": 0.062, "dopants": {"Al": {"effective_coordination_number": 4.38, "oxygen_bond_angstrom": 1.828, "share_of_its_oxygens_on_Si": 0.44, "share_of_its_oxygens_on_Hf": 0.56}, "Ti": {"effective_coordination_number": 4.14, "oxygen_bond_angstrom": 1.863, "share_of_its_oxygens_on_Si": 0.0, "share_of_its_oxygens_on_Hf": 0.75}}, "Si_O_Si_bridges": 44, "oxygens_on_one_Si": 8, "O_O_bonds": 0}, "structure_from_the_learned_potentials": {"cell_angstrom": [10.5, 10.5, 28.0], "elements": "O O O O O O O O Si O Si O O O Si O Si O O Si O Si O O Si Si Si O O O Si O O O Si O Si O O O Si O O O O O O O O Si Si Si Si O Si O O O O Si O O Si O Si O Si O O O Si Si Hf O O Hf Hf O O O O Hf O O O O O Hf O Hf O O O O Hf O O Hf O Hf O Hf O O O O O O Hf O O O O Hf Hf Hf O Hf O O Hf O O O Hf O Hf O O O Hf Hf O O Hf O Hf O O O Hf O Hf O O O Al Ti O O O O O Al Ti", "tags": "00101010110110110010100000011110010101010110100010100010111100111010101121212222121221211112112121121212221122221211212211212212212211211112121111111111111", "positions_angstrom": [[5.346, 7.885, 5.728], [6.791, 5.822, 6.129], [7.892, 9.482, 10.07], [0.037, 2.566, 6.944], [3.118, 5.907, 11.259], [3.437, 4.273, 8.363], [9.569, 5.103, 13.045], [1.665, 0.792, 5.976], [2.999, 9.699, 10.825], [7.8, 1.498, 10.808], [1.586, 2.216, 6.738], [7.336, 5.242, 10.159], [1.628, 10.158, 10.11], [2.336, 8.826, 7.475], [8.258, 0.49, 9.598], [1.948, 2.935, 10.42], [7.77, 0.373, 6.577], [4.191, 5.452, 6.105], [7.843, 1.978, 13.598], [1.474, 7.513, 7.951], [5.724, 1.606, 12.214], [8.383, 5.905, 6.398], [7.542, 0.557, 8.173], [5.347, 9.317, 7.925], [9.937, 8.491, 6.188], [5.214, 8.133, 9.039], [2.143, 9.734, 6.114], [0.644, 6.627, 11.706], [6.073, 5.942, 12.326], [4.044, 8.919, 9.89], [0.262, 0.171, 10.824], [5.153, 6.782, 8.124], [8.458, 3.424, 8.264], [3.846, 3.326, 12.029], [2.932, 2.97, 9.178], [3.522, 0.594, 11.535], [5.375, 6.476, 6.527], [8.152, 7.443, 11.726], [8.534, 5.994, 8.024], [2.524, 8.482, 11.823], [9.028, 3.075, 6.766], [7.577, 10.042, 12.565], [9.815, 4.76, 10.3], [8.937, 9.77, 6.278], [4.092, 9.203, 16.865], [9.098, 7.178, 5.652], [3.725, 9.862, 5.672], [1.899, 6.135, 7.171], [9.865, 0.664, 9.543], [8.52, 4.809, 9.134], [9.262, 5.394, 14.631], [2.922, 4.879, 6.932], [5.168, 9.394, 6.296], [10.449, 7.977, 7.643], [8.405, 9.037, 11.547], [0.84, 8.941, 5.409], [6.127, 7.606, 10.235], [0.499, 1.268, 11.968], [9.98, 9.421, 11.566], [3.062, 4.744, 12.38], [6.382, 10.398, 5.863], [2.355, 1.893, 8.125], [2.038, 7.124, 11.076], [4.4, 2.322, 9.741], [7.285, 1.141, 12.326], [8.192, 1.866, 6.069], [4.453, 1.947, 11.301], [2.261, 3.598, 6.141], [1.77, 7.275, 9.499], [8.988, 4.465, 5.914], [0.013, 5.149, 11.748], [6.926, 6.516, 11.108], [3.784, 2.307, 22.165], [1.308, 9.366, 16.899], [2.495, 4.06, 22.535], [5.294, 7.481, 17.142], [1.118, 4.059, 21.066], [10.496, 9.31, 20.769], [7.776, 5.802, 20.575], [7.77, 9.304, 20.574], [3.555, 2.886, 16.61], [3.78, 9.307, 22.166], [7.651, 5.005, 14.647], [5.249, 5.808, 20.768], [4.934, 7.557, 22.587], [6.603, 3.984, 18.98], [2.522, 9.308, 20.583], [5.611, 5.636, 14.203], [2.586, 2.165, 13.818], [2.56, 2.378, 18.426], [9.164, 0.56, 18.836], [7.74, 7.556, 22.527], [5.503, 7.274, 15.158], [6.56, 5.679, 17.065], [1.117, 7.56, 21.067], [6.539, 9.285, 16.971], [2.489, 0.558, 22.537], [2.707, 9.29, 18.406], [1.319, 7.61, 18.831], [3.786, 5.807, 22.163], [9.718, 4.086, 15.55], [6.369, 4.059, 21.061], [6.603, 0.549, 18.796], [10.181, 7.56, 22.591], [4.936, 4.058, 22.588], [2.492, 7.56, 22.539], [1.384, 0.55, 18.913], [1.297, 4.065, 18.924], [9.029, 9.307, 22.158], [2.526, 5.811, 20.582], [10.498, 2.31, 20.769], [5.245, 9.31, 20.771], [3.834, 4.028, 18.825], [9.031, 2.308, 22.159], [7.803, 2.961, 15.289], [10.474, 0.529, 17.334], [4.932, 0.559, 22.59], [5.188, 4.1, 17.344], [7.739, 0.56, 22.523], [10.179, 0.558, 22.587], [0.083, 7.63, 16.993], [5.518, 3.671, 15.002], [7.742, 4.061, 22.536], [6.635, 7.554, 18.902], [6.362, 0.559, 21.058], [7.772, 2.316, 20.575], [7.935, 9.279, 18.411], [0.001, 5.81, 20.774], [10.183, 4.057, 22.589], [9.327, 9.35, 16.914], [1.115, 0.559, 21.065], [9.03, 5.806, 22.161], [8.897, 1.747, 16.571], [9.114, 7.285, 18.303], [6.365, 7.559, 21.057], [4.022, 5.752, 16.914], [2.613, 5.81, 18.437], [0.935, 2.384, 17.109], [3.817, 7.534, 18.663], [2.524, 2.305, 20.584], [7.892, 5.704, 18.533], [5.246, 2.31, 20.77], [7.912, 2.204, 18.438], [9.094, 4.074, 18.156], [3.87, 0.698, 18.304], [3.639, 5.21, 13.778], [0.187, 4.057, 17.247], [4.005, 2.405, 14.902], [4.884, 0.891, 15.418], [1.012, 5.704, 17.067], [6.57, 2.523, 16.922], [1.389, 4.26, 12.388], [9.735, 6.77, 15.306], [1.769, 2.402, 12.18], [5.219, 0.163, 17.069]]}, "structure_after_r2SCAN": {"cell_angstrom": [10.5, 10.5, 28.0], "elements": "O O O O O O O O Si O Si O O O Si O Si O O Si O Si O O Si Si Si O O O Si O O O Si O Si O O O Si O O O O O O O O Si Si Si Si O Si O O O O Si O O Si O Si O Si O O O Si Si Hf O O Hf Hf O O O O Hf O O O O O Hf O Hf O O O O Hf O O Hf O Hf O Hf O O O O O O Hf O O O O Hf Hf Hf O Hf O O Hf O O O Hf O Hf O O O Hf Hf O O Hf O Hf O O O Hf O Hf O O O Al Ti O O O O O Al Ti", "tags": "00101010110110110010100000011110010101010110100010100010111100111010101121212222121221211112112121121212221122221211212211212212212211211112121111111111111", "positions_angstrom": [[5.346, 7.885, 5.728], [6.791, 5.822, 6.129], [7.835, 9.318, 9.99], [0.037, 2.566, 6.944], [2.966, 5.697, 11.147], [3.437, 4.273, 8.363], [9.337, 4.881, 12.9], [1.665, 0.792, 5.976], [2.938, 9.568, 10.819], [7.806, 1.32, 10.796], [1.586, 2.216, 6.738], [7.286, 5.163, 10.13], [1.558, 9.961, 10.09], [2.336, 8.826, 7.475], [8.234, 0.335, 9.568], [1.916, 2.908, 10.398], [7.77, 0.373, 6.577], [4.191, 5.452, 6.105], [7.652, 1.746, 13.539], [1.474, 7.513, 7.951], [5.626, 1.364, 12.082], [8.383, 5.905, 6.398], [7.542, 0.557, 8.173], [5.347, 9.317, 7.925], [9.937, 8.491, 6.188], [5.214, 8.133, 9.039], [2.143, 9.734, 6.114], [0.576, 6.52, 11.757], [5.87, 5.812, 12.257], [4.025, 8.902, 9.864], [0.169, -0.048, 10.742], [5.153, 6.782, 8.124], [8.458, 3.424, 8.264], [3.766, 3.176, 12.106], [2.932, 2.97, 9.178], [3.36, 0.511, 11.491], [5.375, 6.476, 6.527], [8.065, 7.26, 11.707], [8.534, 5.994, 8.024], [2.528, 8.32, 11.807], [9.028, 3.075, 6.766], [7.464, 9.827, 12.486], [9.804, 4.739, 10.23], [8.937, 9.77, 6.278], [3.507, 8.864, 16.675], [9.098, 7.178, 5.652], [3.725, 9.862, 5.672], [1.899, 6.135, 7.171], [9.832, 0.43, 9.431], [8.52, 4.809, 9.134], [8.873, 5.075, 14.449], [2.922, 4.879, 6.932], [5.168, 9.394, 6.296], [10.449, 7.977, 7.643], [8.315, 8.842, 11.478], [0.84, 8.941, 5.409], [6.046, 7.545, 10.267], [0.292, 1.122, 11.817], [9.895, 9.215, 11.501], [2.872, 4.568, 12.298], [6.382, 10.398, 5.863], [2.355, 1.893, 8.125], [1.961, 6.988, 11.067], [4.358, 2.303, 9.758], [7.175, 0.919, 12.245], [8.192, 1.866, 6.069], [4.33, 1.832, 11.288], [2.261, 3.598, 6.141], [1.69, 7.231, 9.505], [8.988, 4.465, 5.914], [-0.1, 5.06, 11.722], [6.799, 6.389, 11.095], [3.106, 1.932, 21.942], [0.724, 9.011, 16.678], [1.817, 3.685, 22.312], [4.677, 7.154, 16.951], [0.44, 3.684, 20.842], [9.818, 8.934, 20.545], [7.098, 5.427, 20.351], [7.092, 8.929, 20.351], [3.079, 2.469, 16.413], [3.102, 8.932, 21.942], [7.276, 4.694, 14.403], [4.571, 5.433, 20.544], [4.256, 7.182, 22.363], [5.966, 3.653, 18.764], [1.844, 8.932, 20.359], [5.297, 5.43, 14.1], [2.227, 1.928, 13.665], [1.969, 2.006, 18.209], [8.535, 0.182, 18.626], [7.062, 7.181, 22.303], [5.036, 7.067, 14.999], [6.014, 5.299, 16.764], [0.439, 7.185, 20.844], [5.955, 8.957, 16.781], [1.811, 0.182, 22.313], [2.088, 8.947, 18.198], [0.669, 7.261, 18.634], [3.108, 5.432, 21.94], [9.264, 3.768, 15.388], [5.691, 3.684, 20.837], [5.959, 0.195, 18.589], [9.503, 7.185, 22.367], [4.258, 3.683, 22.364], [1.814, 7.185, 22.315], [0.741, 0.183, 18.698], [0.65, 3.686, 18.71], [8.351, 8.932, 21.934], [1.848, 5.436, 20.358], [9.82, 1.935, 20.546], [4.567, 8.934, 20.547], [3.192, 3.668, 18.598], [8.353, 1.933, 21.935], [7.321, 2.708, 15.179], [9.87, 0.176, 17.116], [4.254, 0.184, 22.366], [4.609, 3.756, 17.14], [7.061, 0.185, 22.3], [9.501, 0.183, 22.364], [-0.5, 7.306, 16.814], [5.086, 3.392, 14.838], [7.064, 3.686, 22.312], [5.985, 7.163, 18.67], [5.684, 0.184, 20.834], [7.095, 1.941, 20.351], [7.341, 8.904, 18.202], [-0.677, 5.435, 20.551], [9.505, 3.682, 22.366], [8.731, 8.999, 16.716], [0.438, 0.184, 20.842], [8.352, 5.431, 21.937], [8.343, 1.429, 16.417], [8.473, 6.936, 18.081], [5.687, 7.184, 20.834], [3.459, 5.414, 16.736], [2.009, 5.456, 18.233], [0.385, 2.026, 16.883], [3.167, 7.192, 18.462], [1.846, 1.93, 20.36], [7.268, 5.349, 18.307], [4.568, 1.934, 20.546], [7.301, 1.832, 18.247], [8.472, 3.726, 17.921], [3.24, 0.322, 18.123], [3.327, 5.135, 13.693], [-0.378, 3.701, 17.082], [3.643, 2.068, 14.727], [4.437, 0.503, 15.189], [0.44, 5.354, 16.885], [6.001, 2.167, 16.738], [1.204, 4.107, 12.338], [9.244, 6.475, 15.114], [1.523, 2.26, 12.053], [4.643, -0.18, 16.889]]}, "run_times": ["melt and quench of 2 cells with the learned potential PET-MAD, 64 runs (155 atoms): 1,878 to 4,129 s each on 4 vCPUs (AMD EPYC, Intel Xeon).", "r²SCAN relaxation, 128 runs (155 atoms): 105 to 705 s each on 16 vCPUs (AMD EPYC, Intel Xeon).", "HSE06 single point, 4 runs (155 atoms): 358 to 824 s each on 16 vCPUs (AMD EPYC, Intel Xeon)."]}